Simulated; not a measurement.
{"formula": "C8H14N4NiO8", "space_group": "C2/c", "property": "Bader charges", "method": {"name": "r²SCAN+rVV10, with Bader's analysis of the density", "program": "our DFT code", "known_error": "In our tests on over 100 crystals, our DFT code's and VASP's mean charges of an element differed by 0.01 e in the median, and by about 0.3 e at most, in perchlorates, where our DFT code's match a calculation with all the electrons."}, "notes": ["Sites are numbered by element in the order of the structure's list, and are given only where an element's atoms differ by 0.05 e or more.", "A Bader charge is not an oxidation state: in a salt it's usually smaller, and in an alloy it also counts how the atoms share the space.", "Our own script averages the atoms' charges, and gives any maximum of the density on a bond between two like atoms of a non-metal or metalloid to those atoms.", "The remaining notes are on the crystal's structure and ground state.", "Without a U, the gap in r²SCAN+rVV10 of a compound with moments on an open d shell can be several times too narrow.", "r²SCAN+rVV10 can choose the wrong magnetic order, or give one to a crystal that really has none."], "caution": "The crystal's structure or ground state is in some doubt; see the notes after the results.", "structure": {"cell": {"a": 13.268, "b": 6.986, "c": 12.797, "beta": 109.07}, "sites": [["Ni", "4e", 0, 0.036, 0.25], ["C", "8f", 0.1473, 0.0265, 0.9759], ["C", "8f", 0.1607, 0.44, 0.5402], ["C", "8f", 0.1641, 0.4928, 0.939], ["C", "8f", 0.2462, 0.0894, 0.37], ["O", "8f", 0.0482, 0.2378, 0.1593], ["O", "8f", 0.0535, 0.1757, 0.6687], ["O", "8f", 0.0859, 0.4685, 0.8518], ["O", "8f", 0.2466, 0.1689, 0.2803], ["N", "8f", 0.1482, 0.0336, 0.3792], ["N", "8f", 0.2343, 0.0465, 0.0647], ["H", "8f", 0.0076, 0.2883, 0.6645], ["H", "8f", 0.0089, 0.3579, 0.1592], ["H", "8f", 0.0723, 0.0652, 0.9867], ["H", "8f", 0.0843, 0.4, 0.5463], ["H", "8f", 0.1233, 0.2565, 0.2043], ["H", "8f", 0.1271, 0.2243, 0.6999], ["H", "8f", 0.2283, 0.0861, 0.1398]], "relaxed_in": "r²SCAN+rVV10", "starting_structure": "a measured one from the Crystallography Open Database"}, "values": {"mean_charges_e": {"Ni": 1.32, "C": 0.93, "O": -1.26, "N": -1.33, "H": 0.47}, "charges_of_unlike_sites_e": {"C1": 1.22, "C2": -0.02, "C3": 1.29, "C4": 1.24, "N1": -1.31, "N2": -1.36, "H1": 0.64, "H2": 0.64, "H3": 0.16, "H4": 0.09, "H5": 0.63, "H6": 0.64, "H7": 0.53}, "mean_basin_volumes_Å3": {"Ni": 9.0, "C": 7.4, "O": 15.3, "N": 12.8, "H": 2.7}}, "ground_state": {"method": "r²SCAN+rVV10", "program": "our DFT code", "energy_above_hull_meV_per_atom": 106, "magnetic_order": "ferromagnetic", "kind_of_order_is_decided_in_this_method": false}, "notes_on_the_results": {"notes": ["The remaining notes are on the crystal's structure and ground state.", "Its volume ends 6% smaller than in the measured structure from which it began. The calculation leaves out thermal and zero-point expansion.", "The magnetic order is undecided, since the lowest states are too close to rank with confidence.", "The gap depends on the order: in r²SCAN+rVV10 and on the same k-points, another state, with opposed spins and no net moment, has a gap that is 0.08 eV wider."]}, "run_times": {"this_property": ["Our DFT code, r²SCAN+rVV10 single point with Bader charges (70 atoms, 72 k-points, spin-polarised): 3.5 min on 16 vCPUs (Intel Xeon)."]}}